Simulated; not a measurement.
{"step": "CH2CCHC* → CHCCHC* + H*", "face": "Ru(10-11)", "about": "Part of a network of reactions for the thermal atomic layer deposition of Ru on itself. The slab was cut from the crystal at rev-vdW-DF2's lattice (a = 2.711, c = 4.276 Å), and is 6.5 Å thick, with its lowest 50% of atoms held. In rev-vdW-DF2 its surface energy is 10% above that of the lowest face that was tried, (0001). In rev-vdW-DF2's tests of this slab with Cl, CO and an adatom, a finer k-mesh than the energies' moved an energy of adsorption by up to 0.02 eV (1.0%), a wider cell (where the site was the same) by 0.008 eV (0.4%), and more held layers by 0.09 eV (4.8%), where the percentages are of those energies' mean size.", "method": "Plane-wave PAW DFT in our DFT code. rev-vdW-DF2 made the structures and vibrations, from starts that learned potentials proposed, and r²SCAN+rVV10, optB88-vdW and RPBE are single points on those structures. optB88-vdW is close kin to rev-vdW-DF2, so their agreement shows little, and RPBE has no dispersion, so it binds large fragments too weakly. A star marks what is adsorbed. Each fragment is alone in its cell on a clean face, where a film that grows is crowded and rough. Energies are electronic, with no zero-point energy unless they say so. The slab is Ru56, with its lowest 28 atoms held, in a cell of 0.93 nm² by 22.5 Å, with a dipole correction. Its k-mesh is 2×2 shifted for structures and 3×3 for energies, which are extrapolated from a Gaussian smearing of 0.2 eV. Each energy had a search for lower electronic states. rev-vdW-DF2's also tested for a magnet, and the other methods have spin only where it found one. Wavenumbers are with the slab held still, so by the reduced mass the stretch of a bond to one of its atoms is too low, by up to about half where that atom is much the lighter. Reactants and products are each at their lowest found, and apart, from runs that aren't among those timed here. Atoms count as bonded within 1.22 times the sum of their covalent radii plus 0.1 Å, and hollows of different stacking aren't told apart.", "search": "The learned potential PET-MAD began 18 scans and 40 guesses with the bonds half made, and refined the lowest, which it also tried at 24 other places. Another learned potential climbed from 32 copies of the lowest tops. DFT tried 4 of the lowest paths, and a lower one may exist. Moves between sites and conformers are taken to be faster than the step. One calculator jumped between all these structures, which is the likely cause of any warning on its trajectory's energy.", "known_errors": ["Against 15 barriers of small molecules on Ru, Rh, Ir and NiAl, derived from measurements (three are those of functionals that match molecular beams, one of them RPBE), the mean absolute error was 0.41 eV (46% of the mean size) in rev-vdW-DF2, 0.50 (55%) in r²SCAN+rVV10, 0.35 (39%) in optB88-vdW and 0.16 (18%) in RPBE. On average rev-vdW-DF2 put the 7 from the gas 0.56 eV (77%) too low, the 5 splittings on the surface 0.29 eV (31%) too low and the 3 recombinations 0.28 eV (22%) too high. In rev-vdW-DF2, 29 differences between them of over 0.2 eV (0.87 on average) were 58% off, and 86% had the right sign. So rev-vdW-DF2 missed our pass mark (0.2 eV and 25%, with differences under 50% off and 85% right in sign). RPBE met it. Trends between faces are barely tested. No measured case had a halogen, a precursor or a large ligand, or was on Mo or a silicide.", "A random 162 steps were searched again on PET-MAD alone, about three times as hard and from another seed. In rev-vdW-DF2 its top was over 0.1 eV lower (about 14% of a typical barrier) in 24, and that much higher in 11. Only 10 of the lower ones were converged saddles that lead to the products, and those were at most 0.5 eV lower.", "As a test of the program alone, VASP made r²SCAN+rVV10 single points on the same structures for 1099 steps of smaller fragments without spin. Its barriers differed from our DFT code's by a mean 0.004 eV (0.6% of their mean size), and by at most 0.03."], "outcome": "The top is a saddle that was converged on DFT's forces, with a negative curvature along its mode. DFT relaxations from its two sides gave the structures before and after it. Those could stop at 0.05 eV/Å, so either may be a shelf and no true minimum.", "top_above_the_reactants_eV": {"rev-vdW-DF2": 0.31, "r²SCAN+rVV10": 0.3, "optB88-vdW": 0.43, "RPBE": 0.44, "range": "0.14 eV, 38% of their mean size (0.13 eV without RPBE)"}, "reaction_energy_eV": {"rev-vdW-DF2": -0.37, "r²SCAN+rVV10": -0.47, "optB88-vdW": -0.27, "RPBE": -0.26, "range": "0.21 eV, 61% of their mean size (0.20 eV without RPBE)", "signs": "agree"}, "rates": {"about": "By transition-state theory, at kT/h over the highest in free energy of the top and the two sides, with no tunnelling, diffusion or count of equivalent paths. Where two fragments meet, a constant is per site, and is to be multiplied by both coverages. The adsorbate's atoms vibrate harmonically on a rigid slab, with imaginary modes and those under 50 cm⁻¹ raised to that, which understates the entropy of what is loosely bound.", "°C": [200, 300, 400], "forward": {"rev-vdW-DF2_zero_point_change_to_the_top_eV": -0.15, "rev-vdW-DF2_prefactor_over_the_top_at_300_°C_per_s": "8.1e+12", "log10_rate_constant_per_s": {"rev-vdW-DF2": [11.1, 11.5, 11.8], "r²SCAN+rVV10": [11.3, 11.6, 11.9], "optB88-vdW": [9.9, 10.5, 10.9], "RPBE": [9.8, 10.4, 10.8], "range": [1.5, 1.2, 1.1], "range_without_RPBE": [1.4, 1.1, 1.0]}}, "backward": {"rev-vdW-DF2_zero_point_change_to_the_top_eV": -0.02, "rev-vdW-DF2_prefactor_over_the_top_at_300_°C_per_s": "9.8e+12", "log10_rate_constant_per_s": {"rev-vdW-DF2": [5.9, 7.2, 8.1], "r²SCAN+rVV10": [4.9, 6.4, 7.4], "optB88-vdW": [5.7, 7.1, 8.0], "RPBE": [5.6, 7.0, 7.9], "range": [1.0, 0.8, 0.7], "range_without_RPBE": [1.0, 0.8, 0.7]}}}, "in_rev-vdW-DF2": {"apart": {"CH2CCHC*": "C to 4 Ru; C to 1 Ru (×2); C to 2 Ru", "CHCCHC*": "C to 4 Ru; C to 1 Ru; C to 2 Ru (×2)", "H*": "H to 3 Ru"}, "along_the_path": {"before": {"eV_against_the_top_on_the_structures_mesh": -0.16, "parting_C5–H6_Å": 1.16, "bonded": "C to 4 Ru; C to 1 Ru; C to 2 Ru (×2); H to 1 Ru"}, "top": {"eV_against_the_top_on_the_structures_mesh": 0.0, "parting_C5–H6_Å": 1.54, "bonded": "C to 4 Ru; C to 1 Ru; C to 2 Ru (×2); H to 1 Ru"}, "after": {"eV_against_the_top_on_the_structures_mesh": -0.62, "parting_C5–H6_Å": 2.66, "bonded": "C to 4 Ru; C to 1 Ru; C to 2 Ru (×2); H to 3 Ru"}}, "at_the_top": {"bonds_to_the_slab_Å": {"C1–Ru(s)": [2.09, 2.11, 2.19, 2.21], "C2–Ru(s)": [2.23], "C4–Ru(s)": [2.08, 2.14], "C5–Ru(s)": [2.11, 2.17], "H6–Ru(s)": [1.67]}, "own_bonds_Å": {"C1–C2": 1.46, "C2–H3": 1.1, "C2–C4": 1.43, "C4–C5": 1.43, "C5–H7": 1.1}, "bader_charge_e": -1.04, "bader_charges_e": {"C1": -0.55, "C2": -0.05, "H3": 0.07, "C4": -0.28, "C5": -0.26, "H6": -0.04, "H7": 0.07}, "work_function_eV": {"clean": 5.2, "with_it": 4.64}, "d_band_centre_of_the_bonded_atoms_when_clean_eV": -1.38, "largest_move_of_a_slab_atom_Å": 0.1, "wavenumbers_cm-1": "811i 211 269 332 360 400 411 427 496 547 602 795 840 938 1067 1077 1194 1364 1810 2985 3007", "structure_Å": "C1 0.00 0.00 0.91; C2 0.46 1.01 1.85; H3 1.07 0.84 2.75; C4 0.00 2.27 1.34; C5 0.01 3.68 1.52; H6 1.42 4.30 1.47; H7 -0.15 4.14 2.51; Ru(s) 1.23 1.44 -0.20; Ru(s) 1.22 -1.28 -0.24; Ru(s) -1.43 1.46 0.05; Ru(s) -1.42 -1.28 0.07; Ru(s) 1.23 4.19 -0.19; Ru(s) -1.46 4.20 0.09"}}, "run_times": ["a search for a fragment's poses with the learned potential PET-MAD (63 atoms): 262 s on 16 vCPUs (AMD EPYC).", "a search for a step's saddles with the learned potential PET-MAD (63 atoms): 278 s on 16 vCPUs (AMD EPYC).", "rev-vdW-DF2 search for a saddle and its ends in our DFT code, with the learned potential PET-MAD choosing the steps, 2 runs (63 atoms): 392 to 543 s each on 16 vCPUs (AMD EPYC, Intel Xeon).", "rev-vdW-DF2 relaxation of a slab in our DFT code (56 atoms): 27 s on 16 vCPUs (AMD EPYC).", "rev-vdW-DF2 single point on a slab in our DFT code, with a search for lower electronic states, 3 runs (56 to 63 atoms): 19 to 268 s each on 16 vCPUs (AMD EPYC).", "r²SCAN+rVV10 single point on a slab in our DFT code, with a search for lower electronic states, 2 runs (56 to 63 atoms): 118 to 134 s each on 16 vCPUs (AMD EPYC).", "optB88-vdW single point on a slab in our DFT code, with a search for lower electronic states, 2 runs (56 to 63 atoms): 37 to 45 s each on 16 vCPUs (AMD EPYC).", "RPBE single point on a slab in our DFT code, with a search for lower electronic states, 2 runs (56 to 63 atoms): 65 to 107 s each on 16 vCPUs (Intel Xeon).", "searches for saddles and their ends with a learned potential, and not DFT (63 atoms): 16 s on one shared H100.", "rev-vdW-DF2 force constants of an adsorbate by finite differences in our DFT code, 2 runs (63 atoms): 214 to 362 s each on 16 vCPUs (AMD EPYC, Intel Xeon)."]}